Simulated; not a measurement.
{"formula": "Hf2TiNi2Pt2As4", "space_group": "Pm", "property": "plasma frequency and Fermi velocity", "method": {"name": "r²SCAN", "program": "The DFT code and BoltzTraP2 26.3.1", "known_error": "In our tests on 28 metals, its plasma frequencies missed the measured ones by 13% in the median and were mostly too high, most of all in the magnets Fe and FeSn, at 1.7 and 2.6 times the measured."}, "notes": ["BoltzTraP2 interpolated the bands from 819 irreducible k-points. The sums over the Fermi surface are at 300 K, without spin–orbit coupling. The plasma frequency is Drude's, unscreened. All electrons are taken to have one mean free path λ, which isn't calculated. Correlations that make electrons heavier are left out."], "values": {"plasma_frequency_eV": 1.13, "rms_fermi_velocity_1e5_m_per_s": 1.76, "resistivity_times_mean_free_path_1e-16_ohm_m2": 71.5, "lowest_plasma_frequency_eV": 0.66, "highest_plasma_frequency_eV": 1.37, "resistivity_times_mean_free_path_along_best_axis_1e-16_ohm_m2": 49.7, "resistivity_times_mean_free_path_along_worst_axis_1e-16_ohm_m2": 188}, "structure": {"cell": {"a": 6.411, "b": 3.828, "c": 7.388, "beta": 90.36}, "sites": [["Hf", "1a", 0, 0, 0], ["Hf", "1b", 0.0741, 0.5, 0.3773], ["Ti", "1a", 0.5151, 0, 0.8782], ["Ni", "1a", 0.9087, 0, 0.6368], ["Ni", "1b", 0.1473, 0.5, 0.7402], ["Pt", "1a", 0.3713, 0, 0.2704], ["Pt", "1b", 0.7134, 0.5, 0.124], ["As", "1a", 0.2918, 0, 0.597], ["As", "1a", 0.7632, 0, 0.3443], ["As", "1b", 0.2983, 0.5, 0.0353], ["As", "1b", 0.7721, 0.5, 0.7763]], "relaxed_in": "r²SCAN", "starting_structure": "a calculated one from the Open Quantum Materials Database"}, "ground_state": {"method": "r²SCAN", "program": "dft", "energy_above_hull_meV_per_atom": 72, "magnetic_order": "none"}, "notes_on_the_results": {"notes": ["The plasma frequency is 1.37 eV along b, 1.22 at 4° from the normal to the ab plane and 0.66 at 4° from a, with a root mean square of 1.13. On their own k-mesh, these sums have 0.26 states per eV and atom at the Fermi level.", "The resistivity times λ is 49.7 × 10⁻¹⁶ Ω m² along b, 60.6 at 5° from the normal to the ab plane and 188 at 5° from a, with a harmonic mean of 71.5."]}, "run_times": {"this_property": ["r²SCAN single point with band energies, 5 runs (11 atoms, 240 k-points): from 19 s (bands at 120 k-points) to 48 s (bands at 819 k-points) on 16 vCPUs (AMD EPYC), summing to 3.1 min.", "BoltzTraP2, band interpolation and Boltzmann transport, 3 runs (11 atoms): from 3 s (4 bands, 120 irreducible k-points) to 4 s (5 bands, 819 irreducible k-points) on 4 vCPUs (AMD EPYC), summing to 10 s.", "Together these used 50 vCPU-minutes."]}}